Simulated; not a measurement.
{"formula": "Ca2Co3Ir2B4", "space_group": "Fmmm", "property": "relaxed structure and formation energy", "method": {"name": "r²SCAN", "program": "dft", "known_error": "On alloys and other crystals with few anions or none in our tests, it missed measured formation enthalpies by 0.05 eV per atom and volumes by 1.5% on average. Its competing phases and elements may have used any of our builds. Put on one zero, their energies agreed within 0.13 meV per atom in nine of ten, but about one magnetic run in fifty ended in another state."}, "notes": ["A learned potential took the relaxation's first steps, and DFT finished it. No distortion of lower symmetry was looked for, except any that an order of spins or orbitals brings, so the crystal may be unstable against one.", "The values with spin–orbit coupling rest on a further run, with no atom moved. All the others leave it out.", "The hull is built from a list of measured and predicted phases of these elements, in the same method. Most of those were relaxed by a learned potential and then loosely by DFT, which in a few left the potential's cell as it was.", "In our tests the cohesive energies of 22 transition metals missed by 0.4 eV per atom on average, and a compound carries its elements' errors in proportion.", "The states at the Fermi level are averaged over about 0.1 eV.", "A label such as Co1 counts that element's sites, in the structure's order.", "Our list of phases has no other structure of this formula, so none was compared.", "r²SCAN puts the magnetic metals Cr, Fe and Co too low in energy beside many of their compounds, so one that has been made can seem unstable, most of all where that element is among its competing phases. In our tests, the formation energies of CoSb, Co₂P, Zr₂Co, HfCo₂, FeGe, FeSi and Cr₃Si lay about 0.1 to 0.2 eV per atom above measured ones, but those of Pt's alloys with Cr or Fe (CrPt₃, FePt, FePt₃ and Fe₃Pt) lay about as far below."], "values": {"formation_energy_eV_per_atom": -0.421, "energy_above_hull_meV_per_atom": 90, "cohesive_energy_eV_per_atom": 5.64, "band_gap_eV": 0.0, "states_at_fermi_level_per_eV_per_atom": 0.5, "unenhanced_sommerfeld_coefficient_mJ_per_K2_per_mol_of_atoms": 1.18, "density_g_per_cm3": 8.51, "volume_Å3_per_atom": 12.15, "magnetic_order": "none", "formation_energy_with_spin_orbit_eV_per_atom": -0.416, "band_gap_with_spin_orbit_eV": 0.0, "states_at_fermi_level_with_spin_orbit_per_eV_per_atom": 0.53, "dimensions_of_bonding": 3, "is_polar": false, "nearest_neighbours_Å": {"Co–B": 2.01, "Ir–B": 2.17, "Ca–B": 2.78}, "neighbours": {"Ca": "6 B (2 at 2.78 and 4 at 3.03 Å), 6 Co (4 at 2.92 and 2 at 3.08 Å), 1 Ca at 3.09 Å and 4 Ir at 3.09 Å [2 more B at 3.21 Å]", "Co1": "4 B at 2.06 Å, 4 Ir at 2.68 Å and 4 Ca at 3.08 Å", "Co2": "4 B at 2.01 Å, 2 Co at 2.66 Å, 2 Ir at 2.70 Å and 4 Ca at 2.92 Å", "Ir": "4 B at 2.17 Å, 2 Ir at 2.66 Å, 4 Co (2 at 2.68 and 2 at 2.70 Å) and 4 Ca at 3.09 Å", "B": "3 Co (2 at 2.01 and 1 at 2.06 Å), 2 Ir at 2.17 Å and 3 Ca (1 at 2.78 and 2 at 3.03 Å)"}, "lowest_mixture_of_other_formulas": [{"formula": "CaCo2B2", "space_group": "I4/mmm", "share_of_atoms": 0.455, "formation_energy_eV_per_atom": -0.346, "structure_is_from": "OQMD"}, {"formula": "CaIr2B2", "space_group": "Fddd", "share_of_atoms": 0.455, "formation_energy_eV_per_atom": -0.779, "structure_is_from": "the Materials Project"}, {"formula": "Co", "share_of_atoms": 0.091}], "energy_above_that_mixture_meV_per_atom": 90}, "structure": {"cell": {"a": 5.324, "b": 9.308, "c": 10.786}, "sites": [["Ca", "8i", 0, 0, 0.3568], ["Co", "4a", 0, 0, 0], ["Co", "8f", 0.25, 0.25, 0.25], ["Ir", "8e", 0.25, 0.25, 0], ["B", "16m", 0, 0.1554, 0.1362]], "relaxed_in": "r²SCAN", "before_relaxation": {"source": "a calculated one from the Open Quantum Materials Database", "space_group": "Fmmm", "cell": {"a": 5.364, "b": 9.368, "c": 10.864}, "sites": [["Ca", "8i", 0, 0, 0.3559], ["Co", "4a", 0, 0, 0], ["Co", "8f", 0.25, 0.25, 0.25], ["Ir", "8e", 0.25, 0.25, 0], ["B", "16m", 0, 0.1557, 0.1362]]}}, "notes_on_the_results": {"notes": ["The formation energy is relative to fcc Ca, ferromagnetic fcc Co (lower in r²SCAN than its usual form), fcc Ir and α-rhombohedral B.", "No lower state came from starting with parallel or opposed spins."]}, "run_times": {"relaxation_and_ground_state": ["The learned potential PET-OMat, first guess at the structure, which DFT may not use (11 atoms): 7 s on 4 vCPUs (Intel Xeon).", "r²SCAN single point, 8 runs (11 atoms): from 12 s (240 k-points, light settings) to 32 s (240 k-points, spin-polarised, light settings) on 4 vCPUs (AMD EPYC), summing to 2.6 min.", "r²SCAN single point, 10 runs: from 8 s (11 atoms, 768 k-points) to 45 s (22 atoms, 128 k-points, spin-polarised, light settings) on 16 vCPUs (AMD EPYC), summing to 3.5 min.", "r²SCAN relaxation (11 atoms, 7×7×7 k-mesh, 6 steps): 12 s on 16 vCPUs (AMD EPYC).", "r²SCAN single point with band energies (11 atoms, 360 k-points, bands at 298 k-points): 10 s on 16 vCPUs (AMD EPYC).", "r²SCAN single point with density of states (11 atoms, 6×6×6 k-mesh, 12×12×12 k-mesh for the density of states): 9 s on 16 vCPUs (AMD EPYC).", "r²SCAN+SOC single point with density of states (11 atoms, 6×6×6 k-mesh, 12×12×12 k-mesh for the density of states): 38 s on 16 vCPUs (AMD EPYC).", "Together these used 86 vCPU-minutes."]}}